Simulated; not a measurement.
{"formula": "TiS2", "space_group": "P6_3mc", "property": "Pockels effect", "method": {"name": "r²SCAN perturbation theory for χ⁽²⁾, the Raman tensors and the Born charges, and r²SCAN+rVV10 finite displacements for the vibrations at Γ, in a clamped cell at 0 K and at low optical frequency", "program": "The DFT code, with our own scripts for combining those by Veithen, Gonze and Ghosez's formula", "known_error": "The error of these figures isn't known, since our tests against measurement counted no such run."}, "caution": "Some of these results are doubtful; see the notes after them.", "structure": {"cell": {"a": 3.411, "c": 11.697}, "sites": [["Ti", "2b", "1/3", "2/3", 0], ["S", "2a", 0, 0, 0.1205], ["S", "2b", "1/3", "2/3", 0.3801]], "relaxed_in": "r²SCAN+rVV10", "starting_structure": "a calculated one from the Open Quantum Materials Database"}, "values": {"largest_r_pm_per_V": null, "largest_n3r_pm_per_V": null, "largest_n3r_over_the_permittivity_along_the_field_pm_per_V": null}, "ground_state": {"method": "r²SCAN+rVV10", "program": "dft", "energy_above_hull_meV_per_atom": 6, "magnetic_order": "none"}, "notes_on_the_results": {"notes": ["This run failed a check, so its figures are only in these notes, as calculated, and aren't given as values. In r²SCAN+rVV10 the gap is only 0.23 eV, under our limit of 0.3 eV, below which a response of third order may be far off. In r²SCAN+rVV10 the least direct gap is only 0.59 eV, under our limit of 0.7 eV, below which a response of third order depends strongly on the gap, and may not be converged.", "The electrons' response keeps r²SCAN's own gap, which is about 0.3 eV on its k-mesh, though a mesh can miss the band edges. The cell is clamped, as above its acoustic resonances, so the part that a piezoelectric strain adds is left out.", "r in pm/V, with its electrons' and its ions' parts in brackets, and x along a and z along c: r₃₃ = +7.53 (+7.25, +0.28), r₅₁ = −4.23 (−0.35, −3.88), r₁₃ = −0.05 (−0.11, +0.06), and symmetry gives the rest.", "The largest coefficient for any polarisation of the light and direction of the field is 7.53 pm/V, for light polarised along c and a field along c. The clamped permittivity along that field is 7.00.", "Of that coefficient, taken as positive, the electrons give +7.25 pm/V and the ions +0.28. The ions' largest part comes from the vibration at 342 cm⁻¹ (+0.28 pm/V, with its kinetic energy 100% on S).", "The electrons' refractive index n at low frequency is 4.460 for light polarised across c and 2.522 along it. A field E changes the refractive index n by −n³rE/2.", "The product n³r reaches 193 pm/V, for light polarised at θ = 62° from z, at any φ, and a field at θ = 65° and at the light's φ plus 180°. There n is 3.683 and r is 3.85 pm/V, of which the electrons give +0.89 pm/V and the ions +2.97. The ions' largest part comes from the vibration at 118 cm⁻¹ (+2.92 pm/V, with its kinetic energy 57% on Ti and 43% on S).", "The ratio of n³r to the clamped permittivity along the field reaches 17.3 pm/V, for about the same light and field as r.", "The remaining notes are on the crystal's structure and ground state.", "The crystal lies 6 meV per atom above another structure of this formula, one from the Materials Project in space group P-3m1.", "In r²SCAN+rVV10, a gap as narrow as this crystal's is often half the real one, or less."]}, "run_times": {"this_property": ["r²SCAN DFPT Raman tensors and χ⁽²⁾ with their ground state (6 atoms, 98 k-points, 900-point k-mesh for the density and further k-points of its own for the field's response): 4.6 min on 16 vCPUs (Intel Xeon).", "r²SCAN+rVV10 finite-difference Γ-point phonons with their ground state (6 atoms, 484 k-points): 38 s on 16 vCPUs (Intel Xeon).", "r²SCAN DFPT permittivity and Born charges with their ground state (6 atoms, 484 k-points, 1,296-point k-mesh for the density and further k-points of its own for the field's response): 38 s on 16 vCPUs (Intel Xeon).", "Together these used 94 vCPU-minutes."]}}